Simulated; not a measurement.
{"property": "hyperfine couplings of a paramagnetic defect, as ESR and ENDOR would see them", "host": "wurtzite GaN", "formula": "GaN", "defect": "B on a site of Ga next to Mn on a site of Ga", "symbol": "B_Ga–Mn_Ga", "charge": -1, "spin_S": "5/2", "method": "Every coupling is calculated by DFT, and not measured, in the plane-wave PAW program VASP 6.6.1 (a patched build), with the tensors as in Szász, Hornos, Marsman and Gali (Phys. Rev. B 88, 075202). Each is under its method's name: the screened hybrid HSE06; DD-PBE0, an unscreened hybrid with a share of 1/ε∞ = 0.184 of exact exchange (with ε∞ from r²SCAN in our DFT code); the meta-GGA r²SCAN; or the GGA PBEsol. With less exact exchange a trapped carrier tends to spread further. The cell has 156 sites, on r²SCAN's lattice from our DFT code, with the Γ point alone, a cutoff of 405 eV and the PAW files B, Ga_d_GW, Mn_pv and N. The starting structure and the spin came from an earlier search over sites, shapes and spins, in r²SCAN and HSE06 in our DFT code. HSE06 relaxed it at that spin, aiming at forces under 0.05 eV/Å. Each method was then made self-consistent at that one structure and spin, from HSE06's orbitals. To show the one k-point's error, which is probably smaller in the hybrids, PBEsol was also run on a 2×2×2 Monkhorst–Pack mesh. The contact term includes VASP's perturbative term for the core's polarisation at B, Mn and N, which VASP finds with a GGA's potential in every method. It leaves out the frozen core's polarisation at Ga. No zero-field splitting is given, since this method can't give one for spins on heavier atoms or on separate anions. The calculation is scalar-relativistic, with no spin–orbit coupling, and so has no g shift and no orbital term. It has no vibrations either. Nuclear spins, moments and abundances are from EasySpin's table, after Stone (IAEA INDC(NDS)-0658 and 0650).", "lab_check": "For transition-metal guests' own nuclei, the method missed its check against 28 measured couplings: HSE06's median error in a coupling's size was 39%, with 8 within 30%. DD-PBE0's was 39%, r²SCAN's 51% and PBEsol's 48%. Even the 16 d³ and d⁵ ions of V to Fe, which have little orbital moment, were all too small in size in HSE06, by 30 to 57%. The 5 d⁷ and d⁸ ions of Co, Ni and Cu, whose orbital term is left out, were all too large, by 15 to 216%. For nuclei other than transition-metal guests' own, the method passed its check against 73 measured couplings of 45 centres: HSE06's median error in a coupling's size was 7%, with 65 within 30%. DD-PBE0's was 7%, r²SCAN's 10% and PBEsol's 19%. HSE06's median error in 16 measured quadrupole couplings' sizes was 8%, and 58 of 71 centres had the point group of their source's model. Signs weren't checked, and many of the measured values were read from abstracts or from others' tables. Another 8 measured centres have no finished calculation.", "known_error": "In tests in HSE06 on a few centres, the largest coupling of the atom with the most spin changed by up to 7% in a cell twice as large (5 centres, in SiC, AlN, Si₃N₄ and HfO₂), by up to 3% with a higher cutoff and finer grids (9 centres), and by under 1% when relaxed further (10). In the first two of those tests, weaker couplings changed by up to 11% and 6%. All of those were at the Γ point. For five more centres in smaller cells of InGaZnO₄, In₂O₃ and ZnO, three of them at a mean-value point, the higher cutoff and finer grids changed none by over 4%. In narrower gaps the spin reaches further, and the errors are larger: for Se⁺ in Si, in PBEsol, 512 sites on a mesh changed the nearest Si's coupling by about 20%, and a weaker one by over a factor of two. Each PAW file was tested on a few small radicals or free ions, against all-electron X2C in PySCF in the same functional, with the coupling's operator by our own code. Each isotope below has VASP's error in a for the worst test with s-like spin, and for the worst with pure p or d spin, whose a comes from polarisation alone, where there was such a test. Those errors are percentages of the all-electron HSE06 value, and a positive one lies on the side away from zero. With p or d spin, much of r²SCAN's and PBEsol's difference from HSE06 in a is this error in the core's treatment, so b and the atoms' spins compare the functionals more fairly. The field gradients weren't tested in that way. Quadrupole couplings of B, Zn, Ga, Ge and In may be somewhat off. Searching 61 defects again, with three times the random moves, found a lower state at 7 of their 183 stable charges (4%).", "definitions": "Couplings are for H = S·A·I, with the state's whole spin S, and include the sign of the isotope's magnetic moment. The isotropic part a is the contact term. The axial part b is half of the dipolar principal value of largest size, so an axial tensor has a + 2b along its axis and a − b across it. At g = 2, 28.0 MHz splits a line by 1 mT. Vzz is the electric field gradient's principal value of largest size, and η is |Vxx − Vyy|/|Vzz|. In the methods other than HSE06, b and Vzz are from the principal values whose axes lie nearest to HSE06's. An atom's spin is the net spin, in electrons, of all the space that is nearer to it than to any other atom, so a vacancy's is shared among its neighbours. The parts by angular momentum are those within its PAW sphere, which misses much of a diffuse orbital and can take in some of a neighbour's. Places are in Å from the defect's middle. They and the axes are in the Cartesian frame of the primitive cell below. A small v is a vacancy.", "notes": ["Spin lies in the d shell of Mn. Except in high-spin d⁵ and octahedral d³, the missing orbital term can change its couplings by up to a factor of three, or even their sign."], "structure_in_HSE06": {"in_words": "One B lies on a 4-fold site of Ga, with 4 N at 1.58 to 1.70 Å. One Mn lies on a 4-fold site of Ga, with 4 N at 2.07 to 2.12 Å. Those two atoms are 3.13 Å apart.", "atoms_as_element_x_y_z_spin": ["B -0.79 -1.35 0.00 0.01", "Mn 0.79 1.35 0.00 4.58", "N -0.85 0.13 -0.56 0.06", "N -2.13 -2.18 -0.53 0.00", "N 0.60 -2.14 -0.54 0.00", "N -0.76 -1.36 1.70 0.00", "N 2.53 0.45 -0.65 0.07", "N 0.85 1.41 2.08 0.07", "N 0.84 3.34 -0.65 0.06"]}, "spin_on_all_atoms_by_element": {"HSE06": {"B": 0.01, "Ga": 0.1, "Mn": 4.58, "N": 0.31}, "DD-PBE0": {"B": 0.01, "Ga": 0.11, "Mn": 4.54, "N": 0.34}, "r²SCAN": {"B": 0.01, "Ga": 0.12, "Mn": 4.49, "N": 0.38}, "PBEsol": {"B": 0.01, "Ga": 0.16, "Mn": 4.35, "N": 0.47}, "PBEsol on the mesh": {"B": 0.01, "Ga": 0.17, "Mn": 4.35, "N": 0.47}}, "isotopes": {"⁵⁵Mn": {"I": "5/2", "γ/2π_MHz/T": 10.529, "Q_barn": 0.33, "natural_abundance_percent": 100.0, "tests_on_radicals": {"with pure d spin": {"all_electron_a_in_HSE06_MHz": -291, "VASP's_error_percent": {"HSE06": -9, "r²SCAN": 13, "PBEsol": 0}}}}, "¹¹B": {"I": "3/2", "γ/2π_MHz/T": 13.663, "Q_barn": 0.04059, "natural_abundance_percent": 80.1, "tests_on_radicals": {"with s-like spin": {"all_electron_a_in_HSE06_MHz": 375, "VASP's_error_percent": {"HSE06": 1, "r²SCAN": 2, "PBEsol": 4}}, "with pure p spin": {"all_electron_a_in_HSE06_MHz": -22.0, "VASP's_error_percent": {"HSE06": 99, "r²SCAN": -81, "PBEsol": 5}}, "VASP's_error_in_b_in_HSE06_percent": 2}}, "⁶⁹Ga": {"I": "3/2", "γ/2π_MHz/T": 10.248, "Q_barn": 0.171, "natural_abundance_percent": 60.108, "tests_on_radicals": {"with s-like spin": {"all_electron_a_in_HSE06_MHz": 1783, "VASP's_error_percent": {"HSE06": -1, "r²SCAN": -3, "PBEsol": 0}}, "with pure p spin": {"all_electron_a_in_HSE06_MHz": -310, "VASP's_error_percent": {"HSE06": 22, "r²SCAN": 31, "PBEsol": 5}}, "VASP's_error_in_b_in_HSE06_percent": -2}}, "¹⁴N": {"I": "1", "γ/2π_MHz/T": 3.078, "Q_barn": 0.02044, "natural_abundance_percent": 99.632, "tests_on_radicals": {"with s-like spin": {"all_electron_a_in_HSE06_MHz": 127, "VASP's_error_percent": {"HSE06": 2, "r²SCAN": 13, "PBEsol": 5}}, "with pure p spin": {"all_electron_a_in_HSE06_MHz": 26.2, "VASP's_error_percent": {"HSE06": 6, "r²SCAN": 67, "PBEsol": 22}}, "VASP's_error_in_b_in_HSE06_percent": 3}}}, "about_the_shells": "No symmetry was imposed on the runs. The approximate point group has those of the crystal's operations that keep the nearby atoms within 0.07 Å (0.2 Å in a flexible network, if its bonds match), and the main spins and their couplings within 15%, in HSE06 or on a mesh if one was run. Spins and tensors are averaged over it, since the supercell and its k-point often have less symmetry than the defect. Where they split like nuclei by more than that, the group found is too low. A shell is the nuclei of one element that lie about as far from the defect's middle and whose principal values match within about 5% of the largest, by symmetry or by chance. Its values are their mean, and its place, neighbours and axis are those of one of them. Only the defect's own atoms, those with the most spin and the most strongly coupled are given, and none that lies nearly as close to the defect's image in the next cell. The values are for one frozen structure, whose spin can be gathered on fewer atoms than ESR finds. A real centre that hops or tunnels between like distortions shows their average, and one on another of the host's sites may differ.", "approximate_point_group": "C1", "shells": [{"nucleus": "⁵⁵Mn", "count": 1, "role": "the defect's own and the one with the most spin in HSE06", "place_Å": "0.79 1.35 0.00", "neighbours": "4 N at 2.07 to 2.12 Å", "spin_on_each_atom": {"HSE06": 4.576, "DD-PBE0": 4.535, "r²SCAN": 4.487, "PBEsol": 4.353, "PBEsol on the mesh": 4.352}, "spin_in_its_sphere_in_HSE06": {"s": 0.029, "p": 0.071, "d": 4.309}, "isotropic_a_MHz": {"HSE06": -106, "DD-PBE0": -101, "r²SCAN": -71.7, "PBEsol": -82.6, "PBEsol on the mesh": -82.9}, "core's_part_of_a_in_HSE06_MHz": -225, "axial_b_MHz": {"HSE06": -0.64, "DD-PBE0": -0.73, "r²SCAN": -0.76, "PBEsol": -1.13, "PBEsol on the mesh": -1.03}, "principal_values_in_HSE06_MHz": [-107, -106, -105], "axis_of_b_in_HSE06": "0.68 0.73 0.07", "quadrupole_coupling_eQVzz/h_MHz": {"HSE06": 12.5, "DD-PBE0": 12.2, "r²SCAN": 12.1, "PBEsol": 10.9, "PBEsol on the mesh": 11.3}, "η_in_HSE06": 0.23}, {"nucleus": "¹¹B", "count": 1, "role": "the defect's own", "place_Å": "-0.79 -1.35 0.00", "from_the_nearest_atom_with_the_most_spin_Å": 3.13, "neighbours": "4 N at 1.58 to 1.70 Å", "spin_on_each_atom": {"HSE06": 0.009, "DD-PBE0": 0.01, "r²SCAN": 0.011, "PBEsol": 0.013, "PBEsol on the mesh": 0.013}, "spin_in_its_sphere_in_HSE06": {"s": 0.002, "p": 0.003}, "isotropic_a_MHz": {"HSE06": 1.87, "DD-PBE0": 1.99, "r²SCAN": 2.36, "PBEsol": 2.4, "PBEsol on the mesh": 2.58}, "core's_part_of_a_in_HSE06_MHz": -0.06, "axial_b_MHz": {"HSE06": 0.81, "DD-PBE0": 0.81, "r²SCAN": 0.8, "PBEsol": 0.79, "PBEsol on the mesh": 0.79}, "principal_values_in_HSE06_MHz": [3.48, 1.12, 1.0], "axis_of_b_in_HSE06": "0.46 0.89 -0.04", "quadrupole_coupling_eQVzz/h_MHz": {"HSE06": -0.7, "DD-PBE0": -0.69, "r²SCAN": -0.7, "PBEsol": -0.65, "PBEsol on the mesh": -0.64}, "η_in_HSE06": 0.4}, {"nucleus": "⁶⁹Ga", "count": 1, "place_Å": "2.43 4.16 0.02", "from_the_nearest_atom_with_the_most_spin_Å": 3.25, "neighbours": "4 N at 1.91 to 1.96 Å", "spin_on_each_atom": {"HSE06": 0.009, "DD-PBE0": 0.009, "r²SCAN": 0.01, "PBEsol": 0.013, "PBEsol on the mesh": 0.013}, "spin_in_its_sphere_in_HSE06": {"s": 0.002, "p": 0.003, "d": 0.002}, "isotropic_a_MHz": {"HSE06": 9.3, "DD-PBE0": 10.1, "r²SCAN": 11.9, "PBEsol": 14.0, "PBEsol on the mesh": 13.6}, "axial_b_MHz": {"HSE06": 0.6, "DD-PBE0": 0.6, "r²SCAN": 0.6, "PBEsol": 0.63, "PBEsol on the mesh": 0.62}, "principal_values_in_HSE06_MHz": [10.5, 9.04, 8.38], "axis_of_b_in_HSE06": "0.71 0.67 0.21", "quadrupole_coupling_eQVzz/h_MHz": {"HSE06": -12.5, "DD-PBE0": -12.3, "r²SCAN": -11.9, "PBEsol": -11.4, "PBEsol on the mesh": -11.5}, "η_in_HSE06": 0.2}, {"nucleus": "⁶⁹Ga", "count": 1, "place_Å": "4.03 1.40 0.01", "from_the_nearest_atom_with_the_most_spin_Å": 3.24, "neighbours": "4 N at 1.90 to 1.96 Å", "spin_on_each_atom": {"HSE06": 0.009, "DD-PBE0": 0.01, "r²SCAN": 0.01, "PBEsol": 0.013, "PBEsol on the mesh": 0.013}, "spin_in_its_sphere_in_HSE06": {"s": 0.002, "p": 0.003, "d": 0.002}, "isotropic_a_MHz": {"HSE06": 9.15, "DD-PBE0": 9.96, "r²SCAN": 11.5, "PBEsol": 13.6, "PBEsol on the mesh": 13.2}, "axial_b_MHz": {"HSE06": 0.58, "DD-PBE0": 0.58, "r²SCAN": 0.57, "PBEsol": 0.61, "PBEsol on the mesh": 0.6}, "principal_values_in_HSE06_MHz": [10.3, 8.94, 8.21], "axis_of_b_in_HSE06": "0.94 0.28 0.21", "quadrupole_coupling_eQVzz/h_MHz": {"HSE06": -13.1, "DD-PBE0": -12.9, "r²SCAN": -12.4, "PBEsol": -11.8, "PBEsol on the mesh": -11.9}, "η_in_HSE06": 0.23}, {"nucleus": "⁶⁹Ga", "count": 2, "place_Å": "2.45 0.48 -2.56", "from_the_nearest_atom_with_the_most_spin_Å": 3.17, "neighbours": "4 N at 1.91 to 1.96 Å", "spin_on_each_atom": {"HSE06": 0.007, "DD-PBE0": 0.008, "r²SCAN": 0.008, "PBEsol": 0.011, "PBEsol on the mesh": 0.011}, "spin_in_its_sphere_in_HSE06": {"s": 0.002, "p": 0.003, "d": 0.002}, "isotropic_a_MHz": {"HSE06": 8.13, "DD-PBE0": 8.81, "r²SCAN": 10.1, "PBEsol": 11.5, "PBEsol on the mesh": 11.7}, "axial_b_MHz": {"HSE06": 0.62, "DD-PBE0": 0.63, "r²SCAN": 0.62, "PBEsol": 0.67, "PBEsol on the mesh": 0.67}, "principal_values_in_HSE06_MHz": [9.37, 7.88, 7.13], "axis_of_b_in_HSE06": "-0.24 0.14 0.96", "quadrupole_coupling_eQVzz/h_MHz": {"HSE06": -11.1, "DD-PBE0": -11.0, "r²SCAN": -10.6, "PBEsol": -10.2, "PBEsol on the mesh": -10.1}, "η_in_HSE06": 0.15}, {"nucleus": "⁶⁹Ga", "count": 1, "place_Å": "0.84 3.25 -2.57", "from_the_nearest_atom_with_the_most_spin_Å": 3.2, "neighbours": "4 N at 1.91 to 1.96 Å", "spin_on_each_atom": {"HSE06": 0.006, "DD-PBE0": 0.007, "r²SCAN": 0.007, "PBEsol": 0.009, "PBEsol on the mesh": 0.01}, "spin_in_its_sphere_in_HSE06": {"s": 0.002, "p": 0.002, "d": 0.002}, "isotropic_a_MHz": {"HSE06": 7.96, "DD-PBE0": 8.51, "r²SCAN": 9.47, "PBEsol": 10.2, "PBEsol on the mesh": 11.4}, "axial_b_MHz": {"HSE06": 0.6, "DD-PBE0": 0.61, "r²SCAN": 0.58, "PBEsol": 0.62, "PBEsol on the mesh": 0.62}, "principal_values_in_HSE06_MHz": [9.17, 7.68, 7.03], "axis_of_b_in_HSE06": "-0.01 -0.29 0.96", "quadrupole_coupling_eQVzz/h_MHz": {"HSE06": -9.27, "DD-PBE0": -9.14, "r²SCAN": -8.75, "PBEsol": -8.54, "PBEsol on the mesh": -8.41}, "η_in_HSE06": 0.18}, {"nucleus": "⁶⁹Ga", "count": 1, "place_Å": "-0.74 4.17 0.02", "from_the_nearest_atom_with_the_most_spin_Å": 3.2, "neighbours": "4 N at 1.90 to 1.97 Å", "spin_on_each_atom": {"HSE06": 0.01, "DD-PBE0": 0.011, "r²SCAN": 0.011, "PBEsol": 0.015, "PBEsol on the mesh": 0.015}, "spin_in_its_sphere_in_HSE06": {"s": 0.002, "p": 0.003, "d": 0.003}, "isotropic_a_MHz": {"HSE06": 8.03, "DD-PBE0": 8.61, "r²SCAN": 9.52, "PBEsol": 10.5, "PBEsol on the mesh": 12.1}, "axial_b_MHz": {"HSE06": 0.54, "DD-PBE0": 0.55, "r²SCAN": 0.52, "PBEsol": 0.56, "PBEsol on the mesh": 0.55}, "principal_values_in_HSE06_MHz": [9.12, 7.91, 7.07], "axis_of_b_in_HSE06": "-0.68 0.71 0.19", "quadrupole_coupling_eQVzz/h_MHz": {"HSE06": -12.7, "DD-PBE0": -12.5, "r²SCAN": -12.1, "PBEsol": -11.6, "PBEsol on the mesh": -11.6}, "η_in_HSE06": 0.28}, {"nucleus": "¹⁴N", "count": 1, "place_Å": "0.85 1.41 2.08", "from_the_nearest_atom_with_the_most_spin_Å": 2.08, "neighbours": "3 Ga at 1.91 Å and 1 Mn at 2.08 Å", "spin_on_each_atom": {"HSE06": 0.065, "DD-PBE0": 0.071, "r²SCAN": 0.078, "PBEsol": 0.093, "PBEsol on the mesh": 0.092}, "spin_in_its_sphere_in_HSE06": {"s": 0.002, "p": 0.017}, "isotropic_a_MHz": {"HSE06": 1.54, "DD-PBE0": 1.62, "r²SCAN": 2.66, "PBEsol": 1.76, "PBEsol on the mesh": 1.67}, "core's_part_of_a_in_HSE06_MHz": -0.29, "axial_b_MHz": {"HSE06": 0.35, "DD-PBE0": 0.36, "r²SCAN": 0.39, "PBEsol": 0.41, "PBEsol on the mesh": 0.41}, "principal_values_in_HSE06_MHz": [2.23, 1.22, 1.16], "axis_of_b_in_HSE06": "-0.02 0.01 1.00", "quadrupole_coupling_eQVzz/h_MHz": {"HSE06": -1.57, "DD-PBE0": -1.54, "r²SCAN": -1.52, "PBEsol": -1.38, "PBEsol on the mesh": -1.38}, "η_in_HSE06": 0.06}], "agreement_between_methods": {"about": "Each is against HSE06. The overlap is 1 − Σ|s − s′|/Σ(|s| + |s′|) over all atoms, and is 1 where their spins are the same. The counts and the mean are over the shells above that have a principal value of 5 MHz or more in HSE06, and the mean is of the changes' sizes, in the principal value whose axis lies nearest to that of HSE06's largest.", "DD-PBE0": {"overlap_of_the_atoms'_spins": 0.99, "shells_with_the_same_sign_of_a": "6 of 6", "same_strongest_shell": true, "mean_change_in_the_largest_principal_value_percent": 7}, "r²SCAN": {"overlap_of_the_atoms'_spins": 0.98, "shells_with_the_same_sign_of_a": "6 of 6", "same_strongest_shell": true, "mean_change_in_the_largest_principal_value_percent": 22}, "PBEsol": {"overlap_of_the_atoms'_spins": 0.96, "shells_with_the_same_sign_of_a": "6 of 6", "same_strongest_shell": true, "mean_change_in_the_largest_principal_value_percent": 33}}, "host_crystal": {"space_group": "P6_3mc", "primitive_cell_Å": ["3.1839 0.0000 0.0000", "-1.5920 2.7574 0.0000", "0.0000 0.0000 5.1846"], "supercell_matrix": [[3, -1, 1], [-2, -3, 2], [1, -2, -2]], "nearest_image_Å": 12.6}, "run_times": ["a rough start in PBEsol or PBEsol+U, an HSE06 relaxation, and the couplings in HSE06 and then in the three other methods, and in PBEsol on a mesh, in VASP (156 atoms): 4,694 s on 32 vCPUs (Intel Xeon)."]}